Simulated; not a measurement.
{"material": "Cr(110) on B-ended ScB₂(11−21) (aluminium diboride structure)", "family": "metal films on borides", "design": {"metal": "Cr(110)", "substrate": "ScB2(11-21):B"}, "interface": "Cr(110) on B-ended ScB₂(11−21) (aluminium diboride structure)", "metal_structure": "bcc", "model": "A clean film on a clean face, at 0 K. It is strained to a common cell with at least six of its atoms to a layer, and never to a smaller one or a multiple of that, even where the two lattices match, so it usually meets the face at many different sites. The work of adhesion is the work to part them, or twice the metal's surface energy if that is less. The contact angle follows from it by the Young–Dupré equation.", "method": "r²SCAN+rVV10 with PAW at 450 eV, in our DFT code. The learned potential PET-MAD searched for the face's reconstruction and the film's placing, and DFT relaxed the lowest that it found, with the ceramic's lower half held and the film's outer layers rigid. There is no dipole correction. Each material's crystal and surface energy, and an insulator's band edges, were calculated once beforehand, and aren't among this design's timed runs.", "check_against_measurements": {"summary": "The work of adhesion was compared with published wetting, mostly read at second hand (Samsonov 1973, Passerone 2006 and 2007, and others). Nearly all is of liquid drops, whose works were divided by 0.78, the median ratio of the liquids' measured tensions to the calculated surface energies. On 18 pairs, changes were 1.21 J/m² off, against 1.36 for predicting none. All 18 were calculated to wet fully, though 13 were measured at over 90°, perhaps on oxidised faces. Each value is then twice the metal's surface energy, whatever the substrate. With one disputed pair, Cu on TiB₂, the method is no better than predicting no change. The height is unchecked. Those pairs are all on TiB₂, ZrB₂ and HfB₂, so the other borides are unchecked, as are films of Sb, Bi and compounds.", "properties": {"work of adhesion": {"bar": "missed, with an error in a change of 1.21 J/m² where at most 0.45 was allowed, and 55% of signs right where 80% were needed", "least_change_taken_as_resolved": "1.3 J/m²"}}}, "warnings": ["This face's ending names its highest atoms, or an ionic crystal's highest cation, which needn't make up its whole outer plane.", "This method makes chromium far too magnetic, with 2.4 to 2.8 μB inside test films and a lattice constant of 2.945 Å in our DFT code, and 2.7 μB and 2.950 Å for the crystal in VASP, against a measured 0.62 μB and 2.884 Å (as quoted by Harris-Lee et al. 2021, arXiv:2103.02532). Held nonmagnetic, in cells of other strains, its surface energy was a quarter higher, and its work to part about 0.1 J/m² higher on three oxides and 1.0 higher on one nitride. So its values needn't be real chromium's.", "The pair was screened for reactions by a potential with no spin, which can miss this metal's."], "caution": "Some of these results are doubtful; see the notes after them.", "work_of_adhesion_J_per_m2": 4.52, "work_to_part_J_per_m2": 4.52, "work_to_part_before_sides_relax_J_per_m2": 5.92, "work_to_part_by_PET_MAD_J_per_m2": 5.0, "given_back_as_sides_relax_J_per_m2": {"film": 0.45, "ceramic": 0.95}, "contact_angle_degrees": 64, "metal_surface_energy_J_per_m2": 3.13, "ceramic_surface_energy_mean_of_both_faces_J_per_m2": 3.21, "first_layer_above_highest_ceramic_atom_angstrom": 1.55, "first_layer_to_nearest_ceramic_atom": {"Cr–B": {"least_angstrom": 2.03, "mean_angstrom": 2.24, "film_atoms": 14, "film_atoms_near_the_least": 12, "near_means_within_angstrom": 0.35}, "Cr–Sc": {"least_angstrom": 2.71, "mean_angstrom": 2.92, "film_atoms": 14, "film_atoms_near_the_least": 12, "near_means_within_angstrom": 0.35}}, "in_the_top_angstrom_of_a_cell_of_the_bare_face": "2 B and 1 Sc", "area_angstrom2": 83.8, "film_principal_strains": [0.0346, -0.0569], "angle_as_laid_between_film_shortest_in_plane_bond_and_face_shortest_repeat_degrees": 14.4, "k_mesh": [3, 3, 1], "crystals": ["ScB₂ is indexed in P6/mmm, with a = 3.139 Å, c = 3.518 Å, as DFT relaxed it. It started from the Crystallography Open Database's entry 1510831, which PET-MAD relaxed first."], "structure_relaxed_by_PET_MAD": {"cell_angstrom": [[1.556, 8.885, 0.0], [-9.43, 0.0, 0.0], [0.0, 0.0, 26.439]], "elements": ["B", "B", "B", "B", "B", "B", "B", "B", "Sc", "Sc", "Sc", "Sc", "B", "B", "B", "B", "B", "B", "B", "B", "Sc", "Sc", "Sc", "Sc", "B", "B", "B", "B", "B", "B", "B", "B", "Sc", "Sc", "Sc", "Sc", "B", "B", "B", "B", "B", "B", "B", "B", "Sc", "Sc", "Sc", "Sc", "B", "B", "B", "B", "B", "B", "B", "B", "Sc", "Sc", "Sc", "Sc", "B", "B", "B", "B", "B", "B", "B", "B", "Sc", "Sc", "Sc", "Sc", "Cr", "Cr", "Cr", "Cr", "Cr", "Cr", "Cr", "Cr", "Cr", "Cr", "Cr", "Cr", "Cr", "Cr", "Cr", "Cr", "Cr", "Cr", "Cr", "Cr", "Cr", "Cr", "Cr", "Cr", "Cr", "Cr", "Cr", "Cr", "Cr", "Cr", "Cr", "Cr", "Cr", "Cr", "Cr", "Cr", "Cr", "Cr", "Cr", "Cr", "Cr", "Cr", "Cr", "Cr", "Cr", "Cr", "Cr", "Cr", "Cr", "Cr", "Cr", "Cr", "Cr", "Cr", "Cr", "Cr"], "positions_angstrom": [[0.34, 8.798, 13.284], [-3.144, 3.82, 13.448], [-4.375, 8.798, 13.284], [-7.859, 3.82, 13.448], [-1.369, 5.904, 13.492], [-4.888, 1.329, 13.276], [-6.084, 5.904, 13.492], [-0.173, 1.329, 13.276], [-2.058, 8.174, 12.632], [-5.381, 3.661, 12.598], [-6.773, 8.174, 12.632], [-0.666, 3.661, 12.598], [-0.742, 6.139, 11.903], [-3.902, 1.641, 11.862], [-5.457, 6.139, 11.903], [-8.617, 1.641, 11.862], [0.26, 7.633, 11.877], [-2.945, 3.079, 11.906], [-4.455, 7.633, 11.877], [-7.66, 3.079, 11.906], [-7.854, 5.551, 11.37], [-1.552, 1.109, 11.19], [-3.139, 5.551, 11.37], [-6.267, 1.109, 11.19], [1.316, 7.946, 10.486], [-1.862, 3.522, 10.488], [-3.399, 7.946, 10.486], [-6.577, 3.522, 10.488], [-0.792, 5.012, 10.511], [-3.909, 0.542, 10.464], [-5.507, 5.012, 10.511], [-8.624, 0.542, 10.464], [-1.06, 7.405, 9.765], [-4.205, 2.967, 9.757], [-5.775, 7.405, 9.765], [0.51, 2.967, 9.757], [0.244, 5.374, 9.064], [-2.892, 0.932, 9.064], [-4.471, 5.374, 9.064], [-7.607, 0.932, 9.064], [-8.141, 6.855, 9.064], [-1.846, 2.412, 9.064], [-3.426, 6.855, 9.064], [-6.562, 2.412, 9.064], [-6.81, 4.807, 8.363], [-0.516, 0.364, 8.363], [-2.096, 4.807, 8.363], [-5.231, 0.364, 8.363], [-2.374, 7.225, 7.606], [-5.509, 2.782, 7.606], [-7.089, 7.225, 7.606], [-0.794, 2.782, 7.606], [-1.332, 8.702, 7.607], [-4.467, 4.26, 7.607], [-6.047, 8.702, 7.607], [0.248, 4.26, 7.607], [-0.017, 6.668, 6.86], [-3.152, 2.225, 6.86], [-4.732, 6.668, 6.86], [-7.867, 2.225, 6.86], [-8.063, 4.654, 6.289], [-1.768, 0.211, 6.289], [-3.348, 4.654, 6.289], [-6.483, 0.211, 6.289], [-7.085, 6.038, 6.289], [-0.79, 1.596, 6.289], [-2.37, 6.038, 6.289], [-5.505, 1.596, 6.289], [-2.589, 8.483, 5.5], [-5.724, 4.04, 5.5], [-7.304, 8.483, 5.5], [-1.009, 4.04, 5.5], [-5.235, 13.051, 15.078], [-7.696, 9.092, 15.029], [-9.34, 5.223, 14.907], [-10.375, 10.594, 13.91], [-11.923, 6.574, 15.061], [-12.331, 11.622, 15.006], [-5.1, 7.742, 14.985], [-4.625, 5.223, 14.907], [-5.66, 10.594, 13.91], [-7.208, 6.574, 15.061], [-7.616, 11.622, 15.006], [-9.815, 7.742, 14.985], [-9.95, 13.051, 15.078], [-12.411, 9.092, 15.029], [-5.978, 5.954, 16.975], [-6.424, 10.995, 16.835], [-8.517, 7.199, 16.923], [-8.86, 12.287, 16.946], [-10.968, 8.504, 16.899], [-11.364, 13.536, 16.926], [-4.034, 9.762, 16.888], [-4.146, 12.287, 16.946], [-6.253, 8.504, 16.899], [-6.649, 13.536, 16.926], [-8.749, 9.762, 16.888], [-10.693, 5.954, 16.975], [-11.139, 10.995, 16.835], [-13.232, 7.199, 16.923], [-5.446, 12.919, 18.857], [-7.46, 9.111, 18.857], [-9.474, 5.303, 18.857], [-9.932, 10.38, 18.857], [-11.946, 6.572, 18.857], [-12.404, 11.65, 18.857], [-4.988, 7.842, 18.857], [-4.759, 5.303, 18.857], [-5.217, 10.38, 18.857], [-7.231, 6.572, 18.857], [-7.689, 11.65, 18.857], [-9.703, 7.842, 18.857], [-10.161, 12.919, 18.857], [-12.175, 9.111, 18.857], [-5.995, 5.938, 20.939], [-6.453, 11.015, 20.939], [-8.467, 7.207, 20.939], [-8.925, 12.284, 20.939], [-10.939, 8.476, 20.939], [-11.397, 13.554, 20.939], [-3.981, 9.746, 20.939], [-4.21, 12.284, 20.939], [-6.224, 8.476, 20.939], [-6.682, 13.554, 20.939], [-8.696, 9.746, 20.939], [-10.71, 5.938, 20.939], [-11.168, 11.015, 20.939], [-13.182, 7.207, 20.939]]}, "structure_relaxed_by_DFT": {"cell_angstrom": [[1.556, 8.885, 0.0], [-9.43, 0.0, 0.0], [0.0, 0.0, 26.439]], "elements": ["B", "B", "B", "B", "B", "B", "B", "B", "Sc", "Sc", "Sc", "Sc", "B", "B", "B", "B", "B", "B", "B", "B", "Sc", "Sc", "Sc", "Sc", "B", "B", "B", "B", "B", "B", "B", "B", "Sc", "Sc", "Sc", "Sc", "B", "B", "B", "B", "B", "B", "B", "B", "Sc", "Sc", "Sc", "Sc", "B", "B", "B", "B", "B", "B", "B", "B", "Sc", "Sc", "Sc", "Sc", "B", "B", "B", "B", "B", "B", "B", "B", "Sc", "Sc", "Sc", "Sc", "Cr", "Cr", "Cr", "Cr", "Cr", "Cr", "Cr", "Cr", "Cr", "Cr", "Cr", "Cr", "Cr", "Cr", "Cr", "Cr", "Cr", "Cr", "Cr", "Cr", "Cr", "Cr", "Cr", "Cr", "Cr", "Cr", "Cr", "Cr", "Cr", "Cr", "Cr", "Cr", "Cr", "Cr", "Cr", "Cr", "Cr", "Cr", "Cr", "Cr", "Cr", "Cr", "Cr", "Cr", "Cr", "Cr", "Cr", "Cr", "Cr", "Cr", "Cr", "Cr", "Cr", "Cr", "Cr", "Cr"], "positions_angstrom": [[0.34, 8.847, 13.296], [-2.919, 4.08, 13.245], [-4.375, 8.847, 13.296], [-7.634, 4.08, 13.245], [-1.849, 5.595, 13.377], [-4.921, 1.386, 13.252], [-6.564, 5.595, 13.377], [-0.206, 1.386, 13.252], [-2.068, 8.164, 12.689], [-5.301, 3.704, 12.579], [-6.783, 8.164, 12.689], [-0.586, 3.704, 12.579], [-0.827, 6.116, 11.963], [-3.903, 1.679, 11.861], [-5.542, 6.116, 11.963], [-8.618, 1.679, 11.861], [0.228, 7.628, 11.93], [-2.903, 3.113, 11.852], [-4.487, 7.628, 11.93], [-7.618, 3.113, 11.852], [-7.885, 5.566, 11.276], [-1.558, 1.116, 11.189], [-3.17, 5.566, 11.276], [-6.273, 1.116, 11.189], [1.292, 7.953, 10.504], [-1.841, 3.527, 10.464], [-3.423, 7.953, 10.504], [-6.556, 3.527, 10.464], [-0.804, 5.016, 10.494], [-3.92, 0.542, 10.48], [-5.519, 5.016, 10.494], [-8.635, 0.542, 10.48], [-1.062, 7.403, 9.788], [-4.201, 2.968, 9.745], [-5.777, 7.403, 9.788], [0.514, 2.968, 9.745], [0.244, 5.374, 9.064], [-2.892, 0.932, 9.064], [-4.471, 5.374, 9.064], [-7.607, 0.932, 9.064], [-8.141, 6.855, 9.064], [-1.846, 2.412, 9.064], [-3.426, 6.855, 9.064], [-6.562, 2.412, 9.064], [-6.81, 4.807, 8.363], [-0.516, 0.364, 8.363], [-2.096, 4.807, 8.363], [-5.231, 0.364, 8.363], [-2.374, 7.225, 7.606], [-5.509, 2.782, 7.606], [-7.089, 7.225, 7.606], [-0.794, 2.782, 7.606], [-1.332, 8.702, 7.607], [-4.467, 4.26, 7.607], [-6.047, 8.702, 7.607], [0.248, 4.26, 7.607], [-0.017, 6.668, 6.86], [-3.152, 2.225, 6.86], [-4.732, 6.668, 6.86], [-7.867, 2.225, 6.86], [-8.063, 4.654, 6.289], [-1.768, 0.211, 6.289], [-3.348, 4.654, 6.289], [-6.483, 0.211, 6.289], [-7.085, 6.038, 6.289], [-0.79, 1.596, 6.289], [-2.37, 6.038, 6.289], [-5.505, 1.596, 6.289], [-2.589, 8.483, 5.5], [-5.724, 4.04, 5.5], [-7.304, 8.483, 5.5], [-1.009, 4.04, 5.5], [-5.491, 13.181, 15.176], [-7.772, 9.328, 15.149], [-9.599, 5.55, 14.919], [-10.313, 10.69, 13.85], [-12.099, 6.829, 15.131], [-12.473, 11.839, 15.092], [-5.245, 8.11, 15.189], [-4.884, 5.55, 14.919], [-5.598, 10.69, 13.85], [-7.384, 6.829, 15.131], [-7.758, 11.839, 15.092], [-9.96, 8.11, 15.189], [-10.206, 13.181, 15.176], [-12.487, 9.328, 15.149], [-6.143, 6.176, 17.187], [-6.578, 11.234, 17.119], [-8.65, 7.438, 17.198], [-9.034, 12.548, 17.179], [-11.14, 8.702, 17.213], [-11.537, 13.788, 17.165], [-4.164, 10.009, 17.159], [-4.319, 12.548, 17.179], [-6.425, 8.702, 17.213], [-6.822, 13.788, 17.165], [-8.879, 10.009, 17.159], [-10.858, 6.176, 17.187], [-11.293, 11.234, 17.119], [-13.365, 7.438, 17.198], [-5.604, 13.159, 19.266], [-7.618, 9.351, 19.266], [-9.632, 5.543, 19.266], [-10.09, 10.62, 19.266], [-12.104, 6.812, 19.266], [-12.562, 11.89, 19.266], [-5.146, 8.082, 19.266], [-4.917, 5.543, 19.267], [-5.375, 10.62, 19.267], [-7.389, 6.812, 19.267], [-7.847, 11.89, 19.267], [-9.861, 8.082, 19.267], [-10.319, 13.159, 19.267], [-12.333, 9.351, 19.267], [-6.153, 6.178, 21.349], [-6.611, 11.255, 21.349], [-8.625, 7.447, 21.349], [-9.083, 12.524, 21.349], [-11.097, 8.716, 21.349], [-11.555, 13.794, 21.349], [-4.139, 9.986, 21.349], [-4.368, 12.524, 21.349], [-6.382, 8.716, 21.349], [-6.84, 13.794, 21.349], [-8.854, 9.986, 21.349], [-10.868, 6.178, 21.349], [-11.326, 11.255, 21.349], [-13.34, 7.447, 21.349]]}, "notes_on_the_results": {"warnings": ["The first layer has been pulled out of shape. For 2 of its 14 Cr, the nearest atom of the film's other layers is 3.46 Å away, against 2.50 Å as it was laid. Parting the film just behind that layer wasn't calculated.", "The ceramic's top, from which the height is taken, is at its highest B, and 0.28 Å above the bare face's. Of the atoms in its outer 1 Å, 8 of 8 B have risen by 0.15 to 0.28 Å and 2 of 4 Sc have sunk by 0.19 Å. The rest have kept their heights within 0.1 Å."]}, "run_times": ["search of a film's placings with PET-MAD (128 atoms): 133 s on 16 vCPUs (AMD EPYC).", "r²SCAN+rVV10 relaxation of a slab in our DFT code (128 atoms): 999 s on 60 vCPUs (AMD EPYC).", "r²SCAN+rVV10 relaxation of a slab in our DFT code, 5 runs (56 to 72 atoms): 61 to 785 s each on 16 vCPUs (AMD EPYC, Intel Xeon)."]}